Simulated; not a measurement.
{"formula": "Nd2HgO4", "space_group": "C2/m", "property": "Seebeck coefficient against doping and temperature", "of": {"carriers": "electrons"}, "method": {"name": "Boltzmann equation at a constant relaxation time, on HSE06's bands without spin–orbit coupling, as our own script fitted them to its levels and r²SCAN's", "program": "Our DFT code and BoltzTraP2 26.3.1", "known_error": "In our only tests with gaps over 1 eV in r²SCAN, on three oxides and TiCoSb, whose gaps reach 2.2 eV, it fell short of all 14 measured coefficients, typically by a third. Those tests were with spin–orbit coupling."}, "notes": ["BoltzTraP2 interpolated the bands from 125 k-points that symmetry leaves distinct, and misses further points near the edges by about 2 meV.", "Each mass is that of one parabolic band with as many electrons and the same conductivity or Seebeck coefficient.", "The values without an axis are for grains of all orientations side by side. In so low a symmetry the axes are the conductivity's principal ones, which are found anew at each doping and temperature.", "While one sign of carrier conducts, the coefficient depends on how the relaxation time changes with energy, and not on its length. The second set of values has scattering in proportion to the density of states, which in doped crystals missed measurements by more, nearly always falling short, and sometimes had the wrong sign.", "The highest power factor is sought among the dopings of 10¹⁷ to 10²¹ per cm³ that give the coefficient the carriers' own sign, and leave the Fermi level within 0.5 eV of the gap.", "Doping only moves the Fermi level in the static crystal's bands, which is crude at 10²¹ per cm³. Phonon drag and polarons are left out, and whether the crystal can be so doped or so heated isn't calculated.", "The remaining notes are on the crystal's structure and ground state.", "Nd is calculated as trivalent, with its 4f electrons held in the core, so their moment and levels are left out. Its PAW file is pslibrary's, regenerated with an added f projector that was set by agreement with VASP.", "The gap in r²SCAN is usually too narrow, but the 4f levels that are left out, above all Pr's and Tb's, can really lie inside a wide gap, and make the real one narrower still.", "The ground state's values with spin–orbit coupling are our DFT code's without it, plus the changes that VASP finds in r²SCAN, since our DFT code can't add it with our PAW files that hold 4f electrons in the core."], "caution": "Some of these results are doubtful; see the notes after them.", "structure": {"cell": {"a": 13.905, "b": 3.819, "c": 10.279, "beta": 121.03}, "sites": [["Nd", "4i", 0.1198, 0, 0.4588], ["Nd", "4i", 0.3406, 0, 0.2007], ["Hg", "4i", 0.3852, 0, 0.8388], ["O", "4i", 0.0805, 0, 0.6541], ["O", "4i", 0.2706, 0, 0.3883], ["O", "4i", 0.2974, 0, 0.9417], ["O", "4i", 0.4632, 0, 0.7231]], "relaxed_in": "r²SCAN", "starting_structure": "a calculated one from the Materials Project"}, "values": {"net_doping_per_cm3": [1e+18, 1e+19, 1e+20, 1e+21], "seebeck_coefficient_microvolt_per_K": {"300 K": [-529, -333, -153, -31], "600 K": [-617, -419, -226, -59], "900 K": [-660, -462, -265, -79]}, "seebeck_coefficient_with_scattering_by_density_of_states_microvolt_per_K": {"300 K": [-471, -276, -105, -18], "600 K": [-566, -369, -182, -34], "900 K": [-617, -419, -225, -48]}, "seebeck_coefficient_by_axis_microvolt_per_K": {"best conducting": {"300 K": [-529, -332, -153, -33], "600 K": [-618, -421, -228, -59], "900 K": [-660, -462, -266, -75]}, "second": {"300 K": [-535, -339, -159, -31], "600 K": [-624, -426, -232, -62], "900 K": [-667, -469, -272, -89]}, "third": {"300 K": [-519, -322, -136, -18], "600 K": [-592, -394, -198, -41], "900 K": [-632, -434, -237, -64]}}, "conductivity_over_relaxation_time_1e18_per_ohm_m_s": {"300 K": [0.023, 0.23, 2.2, 16], "600 K": [0.02, 0.2, 1.9, 15], "900 K": [0.018, 0.18, 1.7, 13]}, "conductivity_over_relaxation_time_by_axis_1e18_per_ohm_m_s": {"best conducting": {"300 K": [0.037, 0.37, 3.5, 27], "600 K": [0.032, 0.32, 3.1, 25], "900 K": [0.029, 0.29, 2.8, 22]}, "second": {"300 K": [0.023, 0.23, 2.2, 17], "600 K": [0.021, 0.21, 2.0, 16], "900 K": [0.019, 0.19, 1.8, 15]}, "third": {"300 K": [0.0091, 0.09, 0.81, 3.2], "600 K": [0.0068, 0.068, 0.62, 3.1], "900 K": [0.0053, 0.052, 0.49, 2.9]}}, "fermi_level_above_the_conduction_band_bottom_eV": {"300 K": [-0.1, -0.03, 0.04, 0.24], "600 K": [-0.25, -0.13, 0.0, 0.23], "900 K": [-0.42, -0.24, -0.06, 0.21]}, "conductivity_mass_in_electron_masses": {"300 K": [1.2, 1.2, 1.3, 1.8], "600 K": [1.4, 1.4, 1.5, 1.9], "900 K": [1.6, 1.6, 1.7, 2.2]}, "seebeck_mass_in_electron_masses": {"300 K": [1.3, 1.3, 1.4, 1.0], "600 K": [1.3, 1.3, 1.3, 1.0], "900 K": [1.2, 1.2, 1.2, 0.92]}, "highest_power_factor_over_relaxation_time_1e10_W_per_m_K2_s": {"300 K": 5.1, "600 K": 11, "900 K": 15}, "doping_at_that_power_factor_per_cm3": {"300 K": 1e+20, "600 K": 2e+20, "900 K": 3e+20}, "seebeck_coefficient_at_that_power_factor_microvolt_per_K": {"300 K": -140, "600 K": -163, "900 K": -176}, "gap_of_these_bands_eV": 3.76}, "ground_state": {"method": "r²SCAN", "program": "our DFT code", "energy_above_hull_meV_per_atom": 0, "magnetic_order_without_4f_moments": "none"}, "notes_on_the_results": {"notes": ["The bands are r²SCAN's, corrected by a fit to HSE06's own levels at 60 k-points. Near the edges the fit misses a point that is left out of it by about 7 meV, on average.", "The bands have a gap of 3.76 eV, against a gap of 2.79 eV in r²SCAN. The 4f electrons of Nd are held in the core. That leaves out their moments, which would scatter the carriers, and their levels, which may lie in the gap and trap them.", "Within 0.3 eV of their bottom, the conduction bands have minima at Γ (one valley).", "These bands leave out spin–orbit coupling, which our DFT code can't give with the PAW files that we made to hold 4f in the core. It would change the coefficient wherever it splits or moves a band's edge. In VASP's r²SCAN, the bands have a gap of 2.78 eV with it, and a gap of 2.78 eV without."]}, "run_times": {"this_property": ["Our DFT code, r²SCAN single point with band energies, 3 runs (14 atoms, 48 k-points): from 17 s (bands at 12 k-points) to 25 s (bands at 53 k-points) on 4 vCPUs (Intel Xeon), summing to 64 s.", "Our DFT code, r²SCAN single point with band energies (14 atoms, 48 k-points, bands at 87 k-points): 8 s on 16 vCPUs (Intel Xeon).", "Gaussian-process model of a hybrid's correction to the bands, 3 runs: 1 to 2 s each on 4 vCPUs (AMD EPYC), summing to 5 s.", "Our DFT code, HSE06 single point with band energies, 2 runs (14 atoms, 24 k-points, light settings): 4.5 min (bands at 28 k-points) and 5.7 min (bands at 20 k-points) on 16 vCPUs (Intel Xeon).", "BoltzTraP2, band interpolation and Boltzmann transport (14 atoms, 11 bands, 125 irreducible k-points): 5 s on 4 vCPUs (AMD EPYC).", "BoltzTraP2, band interpolation and search for valleys (14 atoms, 11 bands, 125 irreducible k-points): 3 s on 4 vCPUs (AMD EPYC).", "Together these used 2.8 vCPU-hours."]}}